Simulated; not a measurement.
{"formula": "Ba2Pd6InB", "space_group": "R-3m", "property": "plasma frequency and Fermi velocity", "method": {"name": "r²SCAN", "program": "The DFT code and BoltzTraP2 26.3.1", "known_error": "In our tests on 28 metals, its plasma frequencies missed the measured ones by 13% in the median and were mostly too high, most of all in the magnets Fe and FeSn, at 1.7 and 2.6 times the measured."}, "notes": ["BoltzTraP2 interpolated the bands from 146 irreducible k-points. The sums over the Fermi surface are at 300 K, without spin–orbit coupling. The plasma frequency is Drude's, unscreened. All electrons are taken to have one mean free path λ, which isn't calculated. Correlations that make electrons heavier are left out."], "values": {"plasma_frequency_eV": 3.15, "rms_fermi_velocity_1e5_m_per_s": 4.4, "resistivity_times_mean_free_path_1e-16_ohm_m2": 23.4, "lowest_plasma_frequency_eV": 2.92, "highest_plasma_frequency_eV": 3.26, "resistivity_times_mean_free_path_along_best_axis_1e-16_ohm_m2": 22.9, "resistivity_times_mean_free_path_along_worst_axis_1e-16_ohm_m2": 24.7}, "structure": {"cell": {"a": 6.013, "c": 19.713}, "sites": [["Ba", "6c", 0, 0, 0.274], ["Pd", "18h", 0.1577, 0.8423, 0.1116], ["In", "3a", 0, 0, 0], ["B", "3b", 0, 0, 0.5]], "relaxed_in": "r²SCAN", "starting_structure": "a calculated one from the Alexandria database"}, "ground_state": {"method": "r²SCAN", "program": "dft", "energy_above_hull_meV_per_atom": 39, "magnetic_order": "none"}, "notes_on_the_results": {"notes": ["The plasma frequency is 3.26 eV in the ab plane and 2.92 along c, with a root mean square of 3.15. On their own k-mesh, these sums have 0.40 states per eV and atom at the Fermi level.", "The resistivity times λ is 22.9 × 10⁻¹⁶ Ω m² in the ab plane and 24.7 along c, with a harmonic mean of 23.4."]}, "run_times": {"this_property": ["r²SCAN single point with band energies (10 atoms, 245 k-points, bands at 49 k-points): 14 s on 4 vCPUs (AMD EPYC).", "r²SCAN single point with band energies, 2 runs (10 atoms, 245 k-points): 15 s (bands at 146 k-points) and 28 s (bands at 320 k-points) on 16 vCPUs (AMD EPYC).", "BoltzTraP2, band interpolation and Boltzmann transport, 2 runs (10 atoms, 4 bands): 4 s (49 irreducible k-points) and 4 s (146 irreducible k-points) on 4 vCPUs (AMD EPYC).", "Together these used 13 vCPU-minutes."]}}